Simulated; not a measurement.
{"formula": "UCuSn", "space_group": "P6_3/mmc", "property": "orbital make-up of the electronic states", "method": {"name": "r²SCAN, with Löwdin's projections of the states", "program": "our DFT code", "known_error": "In our tests on 61 crystals, our DFT code and VASP agreed within 0.05 eV on a centre and 1 point on a share nine times in ten, but another choice of orbitals often changes a share by 10 to 60% of itself, and typically moves a centre by 0.1 eV, or by 0.3 for an early metal's d and 0.7 for a metal's p."}, "notes": ["Our DFT code projects the states on free atoms' orbitals, made orthogonal by Löwdin's method, and our own script averages over energy, so counts and shares are approximate.", "A shell's centre is the mean energy of the middle 80% of its filled states, over all its element's atoms, and its marks are the means around their 10% and 90% points. Its count includes its share of the bonds, so a formally empty shell has one too.", "Energies are from the Fermi level, and states are counted down to −12 eV, or −17 for U 6d, Sn 5s and Sn 5p. A shell may have gaps between its marks, so its centre is a mean and needn't be a level. Weight in a distant band can pull a mark far out, and the centre too.", "In reality the 5f states of U are much changed by spin–orbit coupling and by correlation, which are left out, so their figures are only a rough guide.", "Densities of states are of both spins, and are converged to about 5%, except beside narrow peaks and in dips. Those at the Fermi level are averaged over about 0.1 eV, so beside a steep edge they take in its tail.", "The rest of the states lies in shells that aren't named, such as most elements' outer s, or in no orbital, as between the atoms. Most metals' empty p shells aren't projected on, so their neighbours' counts and shares take in part of that weight.", "The d shell of U is wide enough to take in part of the neighbours' states, so its weight in the filled states and at the Fermi level can be too high.", "These states are calculated without spin–orbit coupling, which would split Sn 5p.", "The remaining notes are on the crystal's structure and ground state.", "A partly filled 5f shell has several states in r²SCAN, and a calculation can end in one that is up to 0.1 eV per atom above the lowest, with another gap and another ranking of the magnetic orders. In our tests, r²SCAN's volumes for metals with moments on uranium ran from 4% too small to 7% too large.", "DFT can miss strong correlation in the 5f bands of uranium, so the real states at the Fermi level may be quite different.", "r²SCAN can give a metal moments that are too large, or that the real one lacks, and can choose the wrong order."], "caution": "The crystal's structure or ground state is in some doubt; see the notes after the results.", "structure": {"cell": {"a": 4.559, "c": 7.577}, "sites": [["U", "2a", 0, 0, 0], ["Cu", "2c", "1/3", "2/3", 0.25], ["Sn", "2d", "1/3", "2/3", 0.75]], "relaxed_in": "r²SCAN", "starting_structure": "a calculated one from the Materials Project"}, "values": {"filled_shells": {"U 6d": {"electrons_per_atom": 2.6, "centre_eV": -2.66, "lower_mark_eV": -7.0, "upper_mark_eV": -0.5}, "U 5f": {"electrons_per_atom": 3.0, "centre_eV": -0.64, "lower_mark_eV": -1.7, "upper_mark_eV": -0.3}, "Cu 3d": {"electrons_per_atom": 9.7, "centre_eV": -3.26, "lower_mark_eV": -3.8, "upper_mark_eV": -2.5}, "Sn 5s": {"electrons_per_atom": 1.3, "centre_eV": -7.8, "lower_mark_eV": -8.7, "upper_mark_eV": -4.4}, "Sn 5p": {"electrons_per_atom": 3.0, "centre_eV": -2.49, "lower_mark_eV": -4.7, "upper_mark_eV": -0.9}}, "states_at_the_fermi_level_per_eV_per_atom": 0.35, "mean_states_per_eV_per_atom_in_ranges_from_the_fermi_level": {"−1.5 to 0 eV": 1.15, "−0.3 to 0 eV": 0.59, "0 to 0.3 eV": 0.65, "0 to 1.5 eV": 1.11}, "shares_at_the_fermi_level_percent": {"U 5f": 50, "U 6d": 29, "Sn 5p": 11, "Cu 3d": 4, "the rest": 5}, "states_at_the_fermi_level_per_eV_per_atom_of_its_element": {"U 6d": 0.31, "U 5f": 0.52, "Cu 3d": 0.045, "Sn 5s": 0.005, "Sn 5p": 0.12}}, "ground_state": {"method": "r²SCAN", "program": "our DFT code", "energy_above_hull_meV_per_atom": 5, "magnetic_order": "antiferromagnetic"}, "notes_on_the_results": {"notes": ["Within 1.5 eV of the Fermi level the density of states, per eV and atom and averaged over about 0.1 eV, is highest (1.92) at −0.50 eV. It stays above half of that from −1.33 to −0.23 eV. Within 1.5 eV of the Fermi level it is lowest (0.34) at −0.05 eV.", "The remaining notes are on the crystal's structure and ground state.", "The crystal's relaxation moved far from the starting structure.", "The ground state's moments on uranium are the spins alone, without the orbital moments that spin–orbit coupling brings. The real moments on uranium, and their order, may be quite different, and in many such metals they vanish.", "In its magnetic order, a distortion strains the crystal by up to 0.9% and shifts atoms by up to 0.05 Å, which is averaged out in the structure that is given.", "Spin–orbit coupling takes the ground state's density of states at the Fermi level from 0.35 to 0.44 per eV per atom."]}, "run_times": {"this_property": ["Our DFT code, r²SCAN single point with density of states (12 atoms, 200 k-points, 1,215-point k-mesh for the density of states, spin-polarised): 89 s on 16 vCPUs (AMD EPYC)."]}}